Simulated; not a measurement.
{"series": "Mn on Sc's site in different crystals", "what_changes": "the host, in order of its band gap", "about": "These values are gathered from the members' own records, and the series may have further members that aren't given here. A pair of members is compared in the methods that have both. The methods disagree on it if two put it in opposite orders, each by more than any stated margin, and it's otherwise too close to tell if one is within that margin. Signs are counted likewise. A percentage is null where the mean size is within the margin. Agreement between methods doesn't show that they're right.", "quantities": [{"quantity": "the donor level, at which it stops being positive, in eV below the conduction-band bottom", "methods_and_checks": ["Each member is one guest atom in a supercell at one k-point, corrected for the cell's size, and usually by a larger cell in r²SCAN, which in narrow gaps has four. With VASP its structures were searched for in PBEsol and relaxed in r²SCAN, with rVV10 where that is named. The hybrids HSE06 and DD-RSH-CAM, in our DFT code, start mainly from those and from each other's, and r²SCAN's levels are set against HSE06's band edges, so the three aren't independent. Spin–orbit coupling is left out. Where an element has several sites, members may be on different ones. A value that isn't settled is left out, and the members' own records have further doubts. On 104 measured levels r²SCAN was 14% of the gap off on average, which passed our mark. It missed on 3d metals on a site and in Ge. On 105 measured levels HSE06 was 13% of the gap off on average, which passed our mark. It missed on 3d metals on a site, on interstitials and in Ge. On 98 measured levels DD-RSH-CAM was 16% of the gap off on average, which passed our mark. It missed on 3d metals on a site, on interstitials, in Ge, on single acceptors, on interstitial hydrogen and on 3d metals. The tests of the method as it's run here weren't blind: the calculation, and our rules for which values count, were refined after results on those cases had been seen, though nothing was fitted to them. In earlier blind tests against measurement, all three passed our mark on hydrogen and missed it on single donors, and r²SCAN passed it on 3d metals and missed it on single acceptors. A level in the gap is never negative, so the tally of signs says nothing here."], "members": [{"member": "Sc2O3 (Ia-3)", "note": "It isn't settled in HSE06 and DD-RSH-CAM.", "r²SCAN": 3.03}, {"member": "ScAl7N8 (Cm)", "r²SCAN": 3.23, "HSE06": 3.71, "DD-RSH-CAM": 4.45}]}, {"quantity": "the acceptor level, at which it turns negative, in eV above the valence-band top", "methods_and_checks": ["Each member is one guest atom in a supercell at one k-point, corrected for the cell's size, and usually by a larger cell in r²SCAN, which in narrow gaps has four. With VASP its structures were searched for in PBEsol and relaxed in r²SCAN, with rVV10 where that is named. The hybrids HSE06 and DD-RSH-CAM, in our DFT code, start mainly from those and from each other's, and r²SCAN's levels are set against HSE06's band edges, so the three aren't independent. Spin–orbit coupling is left out. Where an element has several sites, members may be on different ones. A value that isn't settled is left out, and the members' own records have further doubts. On 104 measured levels r²SCAN was 14% of the gap off on average, which passed our mark. It missed on 3d metals on a site and in Ge. On 105 measured levels HSE06 was 13% of the gap off on average, which passed our mark. It missed on 3d metals on a site, on interstitials and in Ge. On 98 measured levels DD-RSH-CAM was 16% of the gap off on average, which passed our mark. It missed on 3d metals on a site, on interstitials, in Ge, on single acceptors, on interstitial hydrogen and on 3d metals. The tests of the method as it's run here weren't blind: the calculation, and our rules for which values count, were refined after results on those cases had been seen, though nothing was fitted to them. In earlier blind tests against measurement, all three passed our mark on hydrogen and missed it on single donors, and r²SCAN passed it on 3d metals and missed it on single acceptors. A level in the gap is never negative, so the tally of signs says nothing here."], "members": [{"member": "Sc2O3 (Ia-3)", "note": "It isn't settled in HSE06 and DD-RSH-CAM.", "r²SCAN": 3.28}, {"member": "ScAl7N8 (Cm)", "r²SCAN": 2.88, "HSE06": 2.49, "DD-RSH-CAM": 2.55}]}, {"quantity": "formation energy from the elements at 0 K, with the Fermi level in mid-gap, in eV", "methods_and_checks": ["The guest comes from its element at 0 K, and any atom that it replaces returns to its own, so no compound limits their chemical potentials. The Fermi level is in the middle of HSE06's gap, and each method has its own lowest charge there. The elements have r²SCAN's structures and magnetic orders in each method, but for weak moments and moves worth under 0.05 eV, and any change that r²SCAN found in a larger supercell is added in each. Unless it's noted otherwise, the r²SCAN and rev-vdW-DF2 values are VASP's, shifted by our DFT code's difference from it on single points in r²SCAN. The HSE06 value comes from the same code and supercells as its levels, with no dispersion forces. The rev-vdW-DF2 value comes from single points in VASP on r²SCAN's structures and spins, at each charge within 0.5 eV of the lowest in r²SCAN. HSE06's and rev-vdW-DF2's formation energies haven't been checked against measurements."], "members": [{"member": "Sc2O3 (Ia-3)", "r²SCAN": 4.69, "rev-vdW-DF2": 5.15}, {"member": "ScAl7N8 (Cm)", "note": "The charge in mid-gap is 0 in r²SCAN, −1 in HSE06, 0 in rev-vdW-DF2. HSE06's value rests on elemental Mn and Sc, and a hybrid is poorly suited to a magnetic metal.", "r²SCAN": 3.01, "HSE06": 2.69, "rev-vdW-DF2": 3.35}], "agreement": {"margin": 0.1, "all methods": {"on_each_member's_sign": {"agree": 2, "disagree": 0}, "on_each_pair's_order": {"agree": 1, "disagree": 0}}, "rev-vdW-DF2 against r²SCAN": {"on_each_member's_sign": {"agree": 2, "disagree": 0}, "on_each_pair's_order": {"agree": 1, "disagree": 0}, "mean_difference": 0.4, "mean_absolute_difference_as_percent_of_the_mean_size": 10.4, "mean_absolute_difference_in_changes_between_members_as_percent_of_their_mean_size": 7.1}}}]}